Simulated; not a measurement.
{"material": "amorphous SiO₂/largely crystalline HfO₂ with an oxide layer of 75% Zr and 25% Ca", "family": "dipole layers between amorphous silica and largely crystalline hafnia", "design": {"dopant": "Zr", "codopant": "Ca", "share": 25}, "added_cations_1e14_per_cm2": {"Ca": 1.81, "Zr": 5.44}, "method": "Learned potentials made this structure. NEP89 quenched the two films, and PET-MAD relaxed them, and then, with every mass set to 25 u, melted the middle of the stack at 5000 K, held it at 3200 K for 4.5 ps, cooled it to 1400 K in 9 ps and then to 100 K, and relaxed it. r²SCAN at 500 eV (PAW, Γ point, dipole correction) then relaxed it for up to 12 steps, towards 0.12 eV/Å. Atoms tagged 0 stayed where the potentials put them, and those tagged 2 moved as one body. The undoped stacks' and crystalline oxides' values were calculated beforehand in the DFT code, with the same PAW files. A threshold shift is the vacuum step of a blank, which is the same stack with a layer of HfO₂, less this stack's.", "check_against_measurements": "This method missed its check: for six elements, differences between mean shifts were 0.32 V off, where 0.25 was allowed and predicting no change gives 0.44. That supports a large change's direction, and not its size. The other quantities are unchecked. No measured shift was compared for Ca. No measured shift was compared for Zr.", "limits": "There is no silicon channel, gate metal or fixed charge, and the layer was put at the interface by hand. The potentials have no explicit long-range electrostatics. PET-MAD's energies favour large dipoles more than r²SCAN's do, so it probably exaggerates differences between layers. The slab's free faces can set its gap. The melt's height is fixed by an assumed volume for each oxide, which the added thickness mostly repeats.", "note": "This is one small glass. Its step scatters from glass to glass by 0.6 to 1.2 V, depending on the layer, so only the mean of many is a prediction. A state's shares are as the DFT code divides it among the atoms, and another division would give other shares.", "zero_of_the_shifts": "The blank only adds HfO₂ to HfO₂, which should shift nothing, yet its vacuum step lies 0.26 ± 0.05 V from that of the stack with no layer, for an unknown cause. So the zero of these shifts is unsure by about that much, and those from the blank were mostly more negative than the measured ones.", "threshold_shift_of_all_cells_V": {"mean": -0.308, "standard_error": 0.065, "cells": 126, "mean_from_the_stack_with_no_layer": -0.053}, "r2SCAN": {"vacuum_step_hafnia_less_silica_eV": -1.008, "slab_gap_eV": 4.547, "highest_filled_state_shares": {"O": 0.95, "Si": 0.0, "Hf": 0.04, "Zr": 0.0, "Ca": 0.0}, "lowest_empty_state_shares": {"O": 0.41, "Si": 0.0, "Hf": 0.51, "Zr": 0.08, "Ca": 0.0}, "threshold_shift_V": -0.898, "largest_force_left_eV_per_angstrom": 0.081, "dopants": {"Ca": {"effective_coordination_number": 4.14, "oxygen_bond_angstrom": 2.34, "share_of_its_oxygens_on_Si": 0.64, "share_of_its_oxygens_on_Hf": 0.27}, "Zr": {"effective_coordination_number": 4.66, "oxygen_bond_angstrom": 2.056, "share_of_its_oxygens_on_Si": 0.48, "share_of_its_oxygens_on_Hf": 0.35}}, "Si_O_Si_bridges": 42, "oxygens_on_one_Si": 12, "O_O_bonds": 0}, "structure_from_the_learned_potentials": {"cell_angstrom": [10.5, 10.5, 29.0], "elements": "O O O O O Si O Si O O O O Si O Si O Si O Si O O O O Si O Si Si Si O Si O O O Si O Si Si O Si Si O O Si O O Si O Si O O O O O O O Si Si O O O O Si O O O O O O Si O O Si O Hf O O O O Hf Hf O O Hf O O Hf O O Hf O Hf O O O O O Hf O Hf O O O O O O O Hf O O O Hf Hf Hf O O Hf O Hf Hf O O O Hf Hf Hf O O O O O O Hf Hf Hf O O Hf O O O O O O Hf Zr O O O O O O Zr Zr Zr O O Ca O Zr O O Zr Ca O O O", "tags": "0001011101010110011000000001011011100000001011011100110001011111101111011222212112112211212122221211222212212112211212122211112221121112111112121111111111111111111111", "positions_angstrom": [[1.98, 3.914, 7.883], [7.871, 2.614, 8.001], [5.545, 5.747, 6.505], [1.986, 7.29, 14.233], [4.013, 0.08, 5.924], [1.321, 0.426, 12.424], [3.943, 6.456, 8.964], [2.233, 5.258, 11.122], [9.98, 6.447, 5.123], [8.334, 10.04, 11.944], [4.756, 4.007, 8.272], [6.352, 1.052, 11.154], [0.583, 4.335, 8.612], [7.252, 9.63, 9.571], [0.712, 8.255, 14.075], [0.914, 9.46, 8.862], [7.845, 2.907, 6.386], [7.846, 1.792, 13.256], [2.151, 10.301, 9.447], [8.814, 4.104, 5.864], [8.344, 1.584, 5.55], [6.611, 7.559, 8.182], [1.002, 4.284, 5.469], [5.262, 9.753, 6.541], [1.362, 9.98, 6.348], [8.335, 0.04, 6.072], [10.143, 5.045, 5.963], [8.875, 0.512, 13.141], [5.351, 8.254, 5.917], [5.861, 6.477, 15.139], [0.49, 8.985, 15.552], [2.798, 0.661, 8.176], [7.799, 5.669, 12.16], [7.663, 0.225, 10.65], [2.458, 1.124, 13.275], [9.176, 7.733, 5.761], [5.084, 4.227, 6.703], [10.095, 8.07, 7.058], [2.203, 3.553, 6.295], [0.196, 9.522, 7.414], [6.27, 3.27, 6.135], [4.989, 9.603, 8.128], [6.358, 1.958, 12.513], [9.394, 0.018, 7.328], [8.756, 1.239, 10.043], [4.578, 5.008, 9.5], [2.123, 1.965, 5.99], [3.716, 7.617, 10.082], [10.348, 1.04, 12.731], [2.842, 6.857, 11.239], [6.756, 10.362, 6.412], [8.835, 9.25, 5.144], [1.919, 4.874, 12.632], [5.245, 8.134, 10.423], [10.26, 2.956, 8.785], [2.582, 0.539, 6.577], [6.294, 7.138, 6.634], [3.065, 9.064, 9.928], [7.734, 7.048, 5.954], [1.237, 9.315, 12.892], [8.22, 3.817, 10.322], [7.092, 4.594, 11.214], [6.258, 3.515, 12.107], [3.506, 4.417, 10.552], [1.704, 0.552, 10.813], [10.331, 5.324, 7.566], [6.001, 5.269, 10.211], [1.008, 5.072, 10.031], [8.762, 2.673, 9.325], [5.205, 6.633, 16.578], [3.7, 4.014, 5.886], [6.014, 8.742, 9.1], [9.068, 6.246, 16.358], [1.821, 7.381, 22.349], [5.318, 0.698, 23.877], [0.07, 1.011, 22.051], [5.317, 3.505, 23.815], [1.768, 4.986, 20.052], [8.822, 2.131, 22.344], [5.125, 1.35, 18.336], [9.574, 4.432, 14.386], [1.818, 0.698, 23.872], [3.587, 3.974, 19.821], [8.896, 2.666, 16.495], [5.322, 8.758, 23.823], [5.322, 7.382, 22.354], [8.233, 10.128, 17.084], [0.28, 2.667, 18.123], [3.572, 10.047, 23.449], [1.874, 7.661, 20.216], [0.072, 10.049, 23.447], [3.512, 2.641, 18.328], [3.57, 1.012, 22.057], [8.821, 5.946, 23.874], [5.316, 5.944, 23.877], [7.075, 8.79, 21.872], [1.834, 1.334, 18.547], [0.07, 6.264, 22.055], [9.001, 1.32, 18.056], [5.206, 7.667, 20.076], [1.819, 5.945, 23.87], [3.57, 6.265, 22.054], [1.817, 3.505, 23.81], [7.07, 6.266, 22.062], [6.732, 5.105, 14.893], [3.564, 3.535, 21.86], [0.068, 4.794, 23.439], [5.497, 10.144, 19.468], [0.07, 8.785, 21.869], [1.509, 4.982, 15.911], [0.061, 3.823, 19.806], [3.566, 4.795, 23.441], [5.319, 2.13, 22.348], [8.922, 2.39, 20.055], [0.059, 5.225, 18.216], [7.072, 10.048, 23.453], [5.426, 4.873, 19.999], [1.819, 2.13, 22.341], [7.145, 9.021, 19.772], [1.824, 8.756, 23.818], [8.819, 3.506, 23.813], [0.065, 3.536, 21.856], [1.745, 6.453, 18.588], [5.517, 6.309, 18.499], [0.023, 9.187, 19.724], [5.298, 2.396, 20.203], [7.068, 3.539, 21.862], [7.071, 1.016, 22.063], [8.822, 8.757, 23.826], [7.194, 7.71, 18.238], [3.574, 5.557, 18.427], [7.069, 4.796, 23.446], [7.119, 3.66, 19.727], [3.506, 9.078, 19.675], [8.73, 10.231, 19.706], [8.825, 0.699, 23.874], [8.813, 6.392, 18.524], [1.776, 2.454, 20.255], [1.828, 10.232, 20.025], [9.759, 7.582, 13.859], [0.004, 7.769, 18.289], [3.579, 8.788, 21.867], [3.586, 9.737, 15.066], [8.822, 7.384, 22.354], [8.46, 5.96, 14.033], [8.828, 7.673, 20.243], [3.449, 0.013, 18.152], [8.814, 4.935, 20.009], [5.17, 1.518, 16.351], [7.09, 7.614, 14.893], [8.784, 10.165, 14.481], [3.657, 1.583, 14.894], [2.313, 9.593, 16.465], [2.789, 5.256, 14.412], [0.251, 0.063, 18.115], [7.032, 2.14, 18.292], [6.862, 2.814, 15.493], [7.137, 5.075, 18.174], [10.148, 4.34, 16.282], [4.58, 6.513, 14.104], [2.13, 1.112, 16.344], [8.713, 8.75, 15.82], [3.678, 8.438, 13.266], [2.866, 8.117, 17.916], [3.699, 3.563, 14.787], [5.312, 1.532, 13.614]]}, "structure_after_r2SCAN": {"cell_angstrom": [10.5, 10.5, 29.0], "elements": "O O O O O Si O Si O O O O Si O Si O Si O Si O O O O Si O Si Si Si O Si O O O Si O Si Si O Si Si O O Si O O Si O Si O O O O O O O Si Si O O O O Si O O O O O O Si O O Si O Hf O O O O Hf Hf O O Hf O O Hf O O Hf O Hf O O O O O Hf O Hf O O O O O O O Hf O O O Hf Hf Hf O O Hf O Hf Hf O O O Hf Hf Hf O O O O O O Hf Hf Hf O O Hf O O O O O O Hf Zr O O O O O O Zr Zr Zr O O Ca O Zr O O Zr Ca O O O", "tags": "0001011101010110011000000001011011100000001011011100110001011111101111011222212112112211212122221211222212212112211212122211112221121112111112121111111111111111111111", "positions_angstrom": [[1.98, 3.914, 7.883], [7.871, 2.614, 8.001], [5.545, 5.747, 6.505], [2.081, 7.332, 14.172], [4.013, 0.08, 5.924], [1.417, 0.438, 12.382], [3.955, 6.462, 8.942], [2.244, 5.262, 11.112], [9.98, 6.447, 5.123], [8.434, 10.039, 11.891], [4.756, 4.007, 8.272], [6.368, 1.0, 11.161], [0.583, 4.335, 8.612], [7.276, 9.629, 9.546], [0.797, 8.281, 13.997], [0.914, 9.46, 8.862], [7.845, 2.907, 6.386], [7.968, 1.829, 13.128], [2.161, 10.297, 9.432], [8.814, 4.104, 5.864], [8.344, 1.584, 5.55], [6.611, 7.559, 8.182], [1.002, 4.284, 5.469], [5.262, 9.753, 6.541], [1.362, 9.98, 6.348], [8.335, 0.04, 6.072], [10.143, 5.045, 5.963], [8.97, 0.528, 13.079], [5.351, 8.254, 5.917], [5.953, 6.48, 15.026], [0.558, 9.026, 15.46], [2.798, 0.661, 8.176], [7.843, 5.714, 12.101], [7.696, 0.216, 10.633], [2.595, 1.107, 13.198], [9.176, 7.733, 5.761], [5.084, 4.227, 6.703], [10.095, 8.07, 7.058], [2.203, 3.553, 6.295], [0.196, 9.522, 7.414], [6.27, 3.27, 6.135], [4.989, 9.603, 8.128], [6.45, 1.978, 12.466], [9.394, 0.018, 7.328], [8.747, 1.276, 10.043], [4.589, 5.02, 9.492], [2.123, 1.965, 5.99], [3.723, 7.616, 10.063], [10.458, 1.048, 12.731], [2.852, 6.854, 11.214], [6.756, 10.362, 6.412], [8.835, 9.25, 5.144], [1.941, 4.888, 12.628], [5.249, 8.146, 10.418], [10.26, 2.956, 8.785], [2.582, 0.539, 6.577], [6.294, 7.138, 6.634], [3.069, 9.053, 9.896], [7.734, 7.048, 5.954], [1.336, 9.325, 12.817], [8.263, 3.892, 10.26], [7.13, 4.64, 11.163], [6.323, 3.52, 12.022], [3.52, 4.426, 10.544], [1.746, 0.583, 10.774], [10.331, 5.324, 7.566], [6.015, 5.306, 10.184], [1.017, 5.072, 10.026], [8.765, 2.698, 9.316], [5.266, 6.604, 16.456], [3.7, 4.014, 5.886], [6.025, 8.748, 9.097], [9.155, 6.301, 16.252], [1.904, 7.483, 22.237], [5.402, 0.8, 23.764], [0.154, 1.113, 21.938], [5.401, 3.607, 23.702], [1.841, 5.078, 19.943], [8.905, 2.232, 22.232], [5.212, 1.417, 18.257], [9.723, 4.496, 14.298], [1.902, 0.8, 23.759], [3.668, 4.061, 19.71], [8.992, 2.711, 16.385], [5.405, 8.86, 23.71], [5.405, 7.484, 22.241], [8.329, 10.166, 17.008], [0.371, 2.739, 18.011], [3.655, 10.148, 23.336], [1.945, 7.749, 20.096], [0.156, 10.15, 23.334], [3.6, 2.72, 18.226], [3.653, 1.114, 21.944], [8.904, 6.047, 23.762], [5.399, 6.046, 23.764], [7.158, 8.892, 21.759], [1.928, 1.416, 18.45], [0.154, 6.366, 21.942], [9.093, 1.38, 17.957], [5.296, 7.753, 19.967], [1.902, 6.046, 23.757], [3.653, 6.367, 21.942], [1.9, 3.607, 23.697], [7.153, 6.368, 21.949], [6.834, 5.116, 14.791], [3.647, 3.636, 21.747], [0.151, 4.896, 23.326], [5.591, 10.22, 19.37], [0.153, 8.887, 21.756], [1.624, 5.07, 15.908], [0.142, 3.901, 19.7], [3.65, 4.897, 23.328], [5.402, 2.232, 22.235], [9.012, 2.474, 19.943], [0.124, 5.297, 18.124], [7.155, 10.15, 23.34], [5.514, 4.961, 19.89], [1.902, 2.232, 22.228], [7.238, 9.099, 19.657], [1.907, 8.858, 23.706], [8.902, 3.608, 23.7], [0.149, 3.638, 21.743], [1.821, 6.515, 18.472], [5.604, 6.38, 18.392], [0.116, 9.258, 19.611], [5.381, 2.49, 20.091], [7.152, 3.641, 21.749], [7.154, 1.117, 21.95], [8.905, 8.859, 23.714], [7.268, 7.778, 18.116], [3.655, 5.638, 18.338], [7.152, 4.897, 23.333], [7.202, 3.74, 19.613], [3.59, 9.151, 19.568], [8.819, 10.31, 19.6], [8.908, 0.801, 23.761], [8.886, 6.457, 18.424], [1.862, 2.552, 20.145], [1.922, 10.317, 19.921], [9.848, 7.62, 13.757], [0.072, 7.848, 18.165], [3.662, 8.89, 21.754], [3.672, 9.769, 15.02], [8.905, 7.486, 22.242], [8.565, 5.992, 13.952], [8.908, 7.756, 20.124], [3.538, 0.084, 18.057], [8.89, 5.018, 19.912], [5.249, 1.57, 16.284], [7.162, 7.629, 14.8], [8.831, 10.2, 14.424], [3.751, 1.613, 14.836], [2.366, 9.653, 16.392], [2.87, 5.304, 14.373], [0.35, 0.129, 18.014], [7.123, 2.204, 18.185], [6.937, 2.838, 15.431], [7.22, 5.135, 18.06], [10.251, 4.383, 16.202], [4.676, 6.526, 13.986], [2.206, 1.172, 16.249], [8.788, 8.774, 15.756], [3.782, 8.478, 13.222], [2.944, 8.187, 17.81], [3.742, 3.592, 14.713], [5.458, 1.598, 13.629]]}, "run_times": ["melt and quench of 2 cells with the learned potential PET-MAD, 64 runs (166 atoms): 1,982 to 6,646 s each on 4 vCPUs (AMD EPYC, Intel Xeon).", "r²SCAN relaxation, 126 runs (166 atoms): 110 to 870 s each on 16 vCPUs (AMD EPYC, Intel Xeon).", "HSE06 single point, 4 runs (166 atoms): 451 to 991 s each on 16 vCPUs (AMD EPYC, Intel Xeon)."]}